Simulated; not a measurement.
{"material": "Ti₅Si₃ on AlSb(001)", "family": "semiconductors under one contact", "design": {"semiconductor": "AlSb", "face": "(001)", "contact": "Ti5Si3"}, "name": "Ti₅Si₃ on AlSb(001)", "semiconductor": "AlSb", "semiconductor_face": "(001)", "contact": "Ti5Si3", "contact_structure": "Mn₅Si₃ type", "contact_space_group": "P6_3/mcm", "spin": "none, so any magnetic order is left out", "terminating_element": null, "segregated_element": null, "method": "Periodic cells of alternating semiconductor and contact, each with two interfaces and its own orientation of the contact, which takes the strain. The learned potential PET-MAD chose each cell's endings and arrangement. Our DFT code then relaxed all but the semiconductor's middle in r²SCAN (PAW, 480 eV). A barrier joins r²SCAN's Fermi level to the bulk's HSE06 band edges through the electrostatic potential in that middle, with spin–orbit coupling in the valence edge. It and the interface energy are means of the cell's two interfaces. The interface energy is against the bulk semiconductor and the strained contact, whose strain energy is the learned potential's, at the chemical potentials given, which are in the middle of any range that is left free, and against the pure element for any added atoms. That with no reservoir has each cell at the potentials that favour it least, of those that the two crystals allow. A relaxation has settled once its forces are under 0.12 eV/Å and the next step promises under 0.03 eV, or once they are under 0.35 eV/Å and two steps have gained under 0.03 eV.", "check_against_measurements": {"summary": "The calculated electron barriers were compared with 84 published values, for cleanly laid metals and a few silicides on 16 semiconductors, and their difference between two semiconductors under one contact was 0.42 eV off (root mean square), or 0.38 eV without two partly finished cases. Diamond, SiC, GaN and ZnO were then set aside, as their barriers had been 0.6 to 1.2 eV off in separate checks of changing the contact, and on the other eleven it was 0.30 eV off, against 0.58 eV for predicting none, with barriers that were 0.16 eV too low on average, and nearly 0.4 eV on ZnS, ZnTe and CdTe. The difference between two contacts on one III–V crystal was worse than predicting none, and so was that between two nitrides or other such compounds on Si or Ge. On Ge, counting a later comparison, six of the seven contacts that were calculated under 0.35 eV measure 0.49 to 0.60. The ordered alloys, InAs, GaSb, AlSb, AlP, BP, BAs, BeTe, CdSe, the polar faces of CdS, compound contacts on any of these but Si and Ge, hole barriers, interface energies and the effect of changing the face are unchecked.", "properties": {"electron barrier": {"bar": "missed, with an error in a change of 0.42 eV, against a bar of 0.40 and 1.50 for predicting no change, once two partly finished cases are counted", "least_change_taken_as_resolved": "0.45 eV"}}, "failed": {"a barrier's change between two contacts on one III–V crystal": "an error in a change of 0.22 eV, against a bar of 0.40 and 0.17 for predicting no change", "a barrier's change between two nitrides or other such compounds on Si or Ge": "an error in a change of 0.36 eV, against a bar of 0.40 and 0.26 for predicting no change"}}, "notes": ["every interface is clean and at 0 K; the search lets the outer 3 to 4 Å of each crystal mix, which for a reactive metal can take up most or all of the contact, as that may be only 11 Å thick", "the search is short and can miss the lowest arrangement, and the barriers have no image lowering or band bending", "the k-mesh is shifted to leave out the zone's centre, so states at a band's very edge aren't sampled; a negative barrier means that the Fermi level lies in the band, and its size is rough", "VASP supplied the band edges' small steps from the k-mesh to the true extrema, and the spin–orbit shift"], "electron_barrier_eV": 1.01, "hole_barrier_eV": 0.56, "hse06_band_gap_eV": 1.57, "interface_energy_J_per_m2": 1.08, "interface_energy_with_no_reservoir_J_per_m2": 1.87, "values_are": "means over the cells", "cells_without_a_result": 0, "barrier_standard_error_eV": 0.16, "barrier_standard_error_is": "from these cells' scatter", "chemical_potentials_against_the_elements_eV": {"Al": -0.27, "Sb": -0.27, "Ti": -0.65, "Si": -1.08}, "cells": [{"contact_face": "(10-10)", "contact_strains_percent": [4.0, -3.5], "area_angstrom2": 114.6, "formula": "Al50Sb54Si42Ti88", "electron_barrier_eV": 1.17, "hole_barrier_eV": 0.4, "interface_energy_J_per_m2": 1.11, "k_mesh": [4, 2, 1], "largest_force_eV_per_angstrom": 0.034, "relaxation_settled": true, "thickest_mixed_layer_angstrom": 0.2, "contact_atoms": 130, "contact_atoms_over_3.6_angstrom_from_the_semiconductors": 94, "structure_from_the_learned_potential": {"lattice_angstrom": [[8.74, 0.0, 0.0], [0.0, 13.11, 0.0], [1.552, 6.481, 43.594]], "species": ["Ti", "Si", "Ti", "Si", "Si", "Ti", "Ti", "Ti", "Ti", "Si", "Si", "Si", "Ti", "Ti", "Ti", "Ti", "Ti", "Ti", "Ti", "Ti", "Ti", "Ti", "Ti", "Ti", "Sb", "Sb", "Sb", "Sb", "Sb", "Sb", "Al", "Al", "Al", "Al", "Al", "Al", "Al", "Sb", "Sb", "Sb", "Sb", "Sb", "Sb", "Al", "Al", "Al", "Al", "Al", "Al", "Sb", "Sb", "Sb", "Sb", "Sb", "Sb", "Al", "Al", "Al", "Al", "Al", "Al", "Sb", "Sb", "Sb", "Sb", "Sb", "Sb", "Al", "Al", "Al", "Al", "Al", "Al", "Sb", "Sb", "Sb", "Sb", "Sb", "Sb", "Al", "Al", "Al", "Al", "Al", "Al", "Sb", "Sb", "Sb", "Sb", "Sb", "Sb", "Al", "Al", "Al", "Al", "Al", "Al", "Sb", "Sb", "Sb", "Sb", "Sb", "Sb", "Al", "Al", "Al", "Al", "Al", "Al", "Sb", "Sb", "Sb", "Sb", "Sb", "Sb", "Al", "Al", "Al", "Al", "Al", "Al", "Sb", "Sb", "Sb", "Sb", "Sb", "Sb", "Ti", "Ti", "Ti", "Ti", "Al", "Ti", "Ti", "Ti", "Ti", "Ti", "Ti", "Si", "Si", "Ti", "Ti", "Ti", "Ti", "Ti", "Ti", "Si", "Si", "Si", "Si", "Ti", "Ti", "Ti", "Ti", "Ti", "Ti", "Ti", "Ti", "Ti", "Ti", "Ti", "Ti", "Si", "Si", "Si", "Si", "Si", "Si", "Si", "Si", "Si", "Si", "Si", "Si", "Ti", "Ti", "Ti", "Ti", "Ti", "Ti", "Ti", "Ti", "Ti", "Ti", "Ti", "Ti", "Si", "Si", "Si", "Si", "Si", "Si", "Ti", "Ti", "Ti", "Ti", "Ti", "Ti", "Ti", "Ti", "Ti", "Ti", "Ti", "Ti", "Ti", "Ti", "Ti", "Ti", "Ti", "Ti", "Si", "Si", "Si", "Si", "Si", "Si", "Si", "Si", "Si", "Si", "Si", "Si", "Ti", "Ti", "Ti", "Ti", "Ti", "Ti", "Ti", "Ti", "Ti", "Ti", "Ti", "Ti"], "cartesian_positions_angstrom": [[7.069, 0.116, -16.221], [0.498, 1.612, -16.234], [5.855, 8.782, -16.213], [3.659, 7.327, -16.198], [0.636, 11.678, -16.184], [2.912, 0.013, -16.179], [4.148, 4.477, -16.184], [0.033, 4.436, -16.171], [1.242, 8.868, -16.159], [6.573, 2.993, -16.147], [3.535, 10.296, -16.141], [6.351, 5.901, -16.139], [2.083, 2.685, -14.683], [2.097, 6.223, -14.642], [5.048, 1.854, -14.561], [7.845, 7.027, -14.513], [7.966, 10.696, -14.274], [4.881, 11.316, -14.16], [2.063, 11.005, -14.168], [0.664, 0.138, -14.165], [3.459, 8.755, -14.046], [8.033, 2.336, -14.019], [4.898, 6.557, -14.008], [6.472, 4.439, -13.872], [6.788, 13.093, -13.46], [6.092, 8.922, -13.454], [3.205, 0.333, -13.342], [3.851, 4.132, -13.345], [0.352, 4.743, -13.318], [0.896, 8.598, -13.299], [0.593, 11.316, -11.905], [1.137, 2.16, -11.811], [3.163, 6.58, -11.774], [3.395, 10.811, -11.742], [6.079, 6.571, -11.597], [6.986, 2.26, -11.547], [6.451, 10.979, -11.461], [2.152, 4.364, -10.216], [1.89, 13.108, -10.11], [2.529, 8.719, -10.096], [6.518, 4.418, -10.019], [6.675, 8.693, -9.972], [6.439, 0.124, -9.937], [0.209, 8.751, -8.589], [0.03, 4.47, -8.566], [4.281, 4.284, -8.563], [4.182, -0.005, -8.54], [8.6, 13.14, -8.38], [4.536, 8.69, -8.382], [4.337, 2.152, -6.956], [4.368, 6.462, -6.947], [4.363, 10.938, -6.955], [0.004, 2.276, -6.96], [0.029, 6.61, -6.969], [0.01, 10.896, -6.957], [6.555, 10.925, -5.408], [6.555, 2.185, -5.408], [6.555, 6.555, -5.408], [2.185, 10.925, -5.408], [2.185, 2.185, -5.408], [2.185, 6.555, -5.408], [6.555, 0.0, -3.863], [6.555, 4.37, -3.863], [6.555, 8.74, -3.863], [2.185, 0.0, -3.863], [2.185, 4.37, -3.863], [2.185, 8.74, -3.863], [0.0, 8.74, -2.318], [0.0, 13.11, -2.318], [0.0, 4.37, -2.318], [4.37, 8.74, -2.318], [4.37, 13.11, -2.318], [4.37, 4.37, -2.318], [0.0, 10.925, -0.772], [0.0, 2.185, -0.772], [0.0, 6.555, -0.772], [4.37, 10.925, -0.772], [4.37, 2.185, -0.772], [4.37, 6.555, -0.772], [2.185, 6.555, 0.772], [2.185, 10.925, 0.772], [2.185, 2.185, 0.772], [6.555, 6.555, 0.772], [6.555, 10.925, 0.772], [6.555, 2.185, 0.772], [2.185, 8.74, 2.318], [2.185, 0.0, 2.318], [2.185, 4.37, 2.318], [6.555, 8.74, 2.318], [6.555, 0.0, 2.318], [6.555, 4.37, 2.318], [4.37, 4.37, 3.863], [4.37, 8.74, 3.863], [4.37, 13.11, 3.863], [0.0, 4.37, 3.863], [0.0, 8.74, 3.863], [0.0, 13.11, 3.863], [4.37, 6.555, 5.408], [4.37, 10.925, 5.408], [4.37, 2.185, 5.408], [0.0, 6.555, 5.408], [0.0, 10.925, 5.408], [0.0, 2.185, 5.408], [6.583, 2.167, 6.906], [6.554, 6.554, 6.903], [6.525, 10.938, 6.907], [2.178, 2.132, 7.004], [2.184, 6.556, 7.037], [2.19, 10.972, 7.006], [6.55, -0.003, 8.406], [6.672, 4.381, 8.391], [6.439, 8.724, 8.394], [2.182, 13.107, 8.626], [2.452, 4.329, 8.606], [1.921, 8.777, 8.613], [0.13, 4.251, 9.901], [4.241, 8.864, 9.906], [8.363, 9.591, 10.021], [4.748, 3.517, 10.025], [8.577, 12.508, 10.081], [4.523, 0.61, 10.081], [7.63, 2.359, 11.482], [5.479, 10.75, 11.485], [8.634, 6.222, 11.69], [4.473, 6.888, 11.697], [1.995, 11.093, 11.746], [2.375, 2.015, 11.748], [8.1, 10.907, 12.312], [5.011, 2.202, 12.317], [3.339, 4.503, 12.34], [1.023, 8.608, 12.343], [6.552, -0.0, 12.48], [6.772, 8.274, 12.608], [6.338, 4.838, 12.613], [0.611, 0.353, 12.811], [3.755, 12.758, 12.814], [3.776, 9.323, 13.173], [0.59, 3.784, 13.173], [8.172, 9.341, 14.4], [4.932, 3.77, 14.4], [7.354, 2.208, 14.442], [5.754, 10.899, 14.442], [8.644, 6.564, 14.489], [4.462, 6.542, 14.489], [1.572, 10.887, 14.518], [2.794, 2.221, 14.519], [2.088, 8.049, 14.547], [2.277, 5.056, 14.547], [7.939, 12.359, 14.507], [5.17, 0.747, 14.508], [6.533, 8.249, 16.039], [0.73, 3.878, 16.15], [3.632, 12.589, 16.064], [6.576, 4.858, 16.04], [0.736, 0.523, 16.063], [3.638, 9.236, 16.147], [3.654, 4.372, 16.632], [6.555, 0.0, 16.575], [0.713, 8.739, 16.631], [2.182, 6.554, 16.694], [5.107, 2.214, 16.64], [8.0, 10.895, 16.64], [4.727, 6.765, 17.012], [7.626, 2.393, 17.0], [1.785, 11.152, 17.029], [8.379, 6.346, 17.013], [2.584, 1.957, 17.032], [5.483, 10.716, 17.001], [7.609, 8.946, 18.404], [1.808, 4.578, 18.439], [4.71, 0.216, 18.386], [5.5, 4.161, 18.405], [8.4, 12.89, 18.387], [2.56, 8.528, 18.436], [5.091, 8.743, 18.768], [8.017, 4.367, 18.767], [2.185, -0.0, 18.78], [6.552, 6.554, 18.844], [0.725, 2.18, 18.829], [3.641, 10.928, 18.828], [3.635, 6.06, 19.334], [6.547, 1.681, 19.318], [0.705, 10.426, 19.328], [0.733, 7.05, 19.336], [3.667, 2.683, 19.33], [6.565, 11.426, 19.32], [7.929, 5.856, 20.95], [2.106, 1.496, 20.947], [5.015, 10.239, 20.945], [5.174, 7.253, 20.95], [8.094, 2.874, 20.944], [2.264, 11.614, 20.948], [7.375, 8.7, 20.947], [1.558, 4.322, 20.965], [4.469, 13.07, 20.938], [5.726, 4.412, 20.952], [8.643, 0.043, 20.939], [2.814, 8.791, 20.958], [0.71, 10.429, 22.57], [3.623, 6.065, 22.57], [6.54, 1.692, 22.562], [0.74, 7.05, 22.566], [3.657, 2.676, 22.576], [6.571, 11.428, 22.563], [6.549, 6.557, 23.058], [0.733, 2.186, 23.061], [3.638, 10.928, 23.065], [5.088, 8.742, 23.128], [8.009, 4.367, 23.124], [2.189, 0.003, 23.128], [7.611, 8.958, 23.487], [1.809, 4.574, 23.497], [4.72, 0.21, 23.481], [2.562, 8.53, 23.484], [5.474, 4.168, 23.497], [8.402, 12.904, 23.489], [1.797, 11.142, 24.882], [4.715, 6.763, 24.886], [7.631, 2.384, 24.868], [8.387, 6.346, 24.867], [2.569, 1.971, 24.894], [5.488, 10.717, 24.875], [8.011, 10.932, 25.239], [2.175, 6.552, 25.232], [5.108, 2.189, 25.237], [0.707, 8.75, 25.277], [3.646, 4.366, 25.355], [6.563, -0.004, 25.298], [6.536, 8.259, 25.834], [0.707, 3.849, 25.779], [3.641, 12.608, 25.792], [3.649, 9.251, 25.779], [6.575, 4.877, 25.801], [0.744, 0.486, 25.837]]}, "structure_relaxed_in_r2scan": {"lattice_angstrom": [[8.74, 0.0, 0.0], [0.0, 13.11, 0.0], [1.548, 6.478, 43.591]], "species": ["Ti", "Si", "Ti", "Si", "Si", "Ti", "Ti", "Ti", "Ti", "Si", "Si", "Si", "Ti", "Ti", "Ti", "Ti", "Ti", "Ti", "Ti", "Ti", "Ti", "Ti", "Ti", "Ti", "Sb", "Sb", "Sb", "Sb", "Sb", "Sb", "Al", "Al", "Al", "Al", "Al", "Al", "Al", "Sb", "Sb", "Sb", "Sb", "Sb", "Sb", "Al", "Al", "Al", "Al", "Al", "Al", "Sb", "Sb", "Sb", "Sb", "Sb", "Sb", "Al", "Al", "Al", "Al", "Al", "Al", "Sb", "Sb", "Sb", "Sb", "Sb", "Sb", "Al", "Al", "Al", "Al", "Al", "Al", "Sb", "Sb", "Sb", "Sb", "Sb", "Sb", "Al", "Al", "Al", "Al", "Al", "Al", "Sb", "Sb", "Sb", "Sb", "Sb", "Sb", "Al", "Al", "Al", "Al", "Al", "Al", "Sb", "Sb", "Sb", "Sb", "Sb", "Sb", "Al", "Al", "Al", "Al", "Al", "Al", "Sb", "Sb", "Sb", "Sb", "Sb", "Sb", "Al", "Al", "Al", "Al", "Al", "Al", "Sb", "Sb", "Sb", "Sb", "Sb", "Sb", "Ti", "Ti", "Ti", "Ti", "Al", "Ti", "Ti", "Ti", "Ti", "Ti", "Ti", "Si", "Si", "Ti", "Ti", "Ti", "Ti", "Ti", "Ti", "Si", "Si", "Si", "Si", "Ti", "Ti", "Ti", "Ti", "Ti", "Ti", "Ti", "Ti", "Ti", "Ti", "Ti", "Ti", "Si", "Si", "Si", "Si", "Si", "Si", "Si", "Si", "Si", "Si", "Si", "Si", "Ti", "Ti", "Ti", "Ti", "Ti", "Ti", "Ti", "Ti", "Ti", "Ti", "Ti", "Ti", "Si", "Si", "Si", "Si", "Si", "Si", "Ti", "Ti", "Ti", "Ti", "Ti", "Ti", "Ti", "Ti", "Ti", "Ti", "Ti", "Ti", "Ti", "Ti", "Ti", "Ti", "Ti", "Ti", "Si", "Si", "Si", "Si", "Si", "Si", "Si", "Si", "Si", "Si", "Si", "Si", "Ti", "Ti", "Ti", "Ti", "Ti", "Ti", "Ti", "Ti", "Ti", "Ti", "Ti", "Ti"], "cartesian_positions_angstrom": [[7.074, 0.15, -16.23], [0.502, 1.59, -16.215], [5.855, 8.743, -16.224], [3.663, 7.336, -16.192], [0.592, 11.751, -16.172], [2.896, 0.04, -16.182], [4.16, 4.487, -16.174], [0.028, 4.418, -16.16], [1.272, 8.841, -16.167], [6.563, 3.014, -16.16], [3.587, 10.229, -16.147], [6.376, 5.871, -16.152], [2.066, 2.682, -14.661], [2.122, 6.212, -14.635], [5.032, 1.845, -14.623], [7.867, 7.017, -14.551], [7.956, 10.734, -14.234], [4.914, 11.261, -14.16], [2.075, 10.999, -14.235], [0.633, 0.154, -14.083], [3.516, 8.735, -14.015], [8.012, 2.338, -14.024], [4.92, 6.541, -14.025], [6.474, 4.428, -13.876], [6.74, 13.101, -13.486], [6.151, 8.894, -13.476], [3.236, 0.307, -13.37], [3.845, 4.108, -13.344], [0.362, 4.757, -13.312], [0.902, 8.598, -13.344], [0.622, 11.243, -11.911], [1.137, 2.201, -11.82], [3.157, 6.597, -11.788], [3.45, 10.811, -11.798], [6.069, 6.55, -11.587], [6.981, 2.268, -11.541], [6.474, 10.97, -11.486], [2.16, 4.377, -10.223], [1.886, 13.101, -10.146], [2.505, 8.758, -10.13], [6.521, 4.414, -9.998], [6.635, 8.684, -9.98], [6.46, 0.113, -9.95], [0.184, 8.755, -8.598], [0.044, 4.473, -8.548], [4.277, 4.279, -8.544], [4.186, -0.004, -8.556], [8.619, 13.134, -8.375], [4.5, 8.694, -8.378], [4.341, 2.14, -6.956], [4.365, 6.464, -6.944], [4.36, 10.946, -6.958], [0.004, 2.273, -6.956], [0.026, 6.617, -6.967], [0.009, 10.891, -6.958], [6.555, 10.925, -5.408], [6.555, 2.185, -5.408], [6.555, 6.555, -5.408], [2.185, 10.925, -5.408], [2.185, 2.185, -5.408], [2.185, 6.555, -5.408], [6.555, 0.0, -3.863], [6.555, 4.37, -3.863], [6.555, 8.74, -3.863], [2.185, 0.0, -3.863], [2.185, 4.37, -3.863], [2.185, 8.74, -3.863], [0.0, 8.74, -2.318], [0.0, 13.11, -2.318], [0.0, 4.37, -2.318], [4.37, 8.74, -2.318], [4.37, 13.11, -2.318], [4.37, 4.37, -2.318], [0.0, 10.925, -0.772], [0.0, 2.185, -0.772], [0.0, 6.555, -0.772], [4.37, 10.925, -0.772], [4.37, 2.185, -0.772], [4.37, 6.555, -0.772], [2.185, 6.555, 0.772], [2.185, 10.925, 0.772], [2.185, 2.185, 0.772], [6.555, 6.555, 0.772], [6.555, 10.925, 0.772], [6.555, 2.185, 0.772], [2.185, 8.74, 2.318], [2.185, 0.0, 2.318], [2.185, 4.37, 2.318], [6.555, 8.74, 2.318], [6.555, 0.0, 2.318], [6.555, 4.37, 2.318], [4.37, 4.37, 3.863], [4.37, 8.74, 3.863], [4.37, 13.11, 3.863], [0.0, 4.37, 3.863], [0.0, 8.74, 3.863], [0.0, 13.11, 3.863], [4.37, 6.555, 5.408], [4.37, 10.925, 5.408], [4.37, 2.185, 5.408], [0.0, 6.555, 5.408], [0.0, 10.925, 5.408], [0.0, 2.185, 5.408], [6.582, 2.175, 6.91], [6.555, 6.555, 6.909], [6.528, 10.935, 6.911], [2.177, 2.137, 6.993], [2.185, 6.552, 7.032], [2.194, 10.974, 6.994], [6.555, 0.0, 8.426], [6.696, 4.383, 8.416], [6.414, 8.726, 8.416], [2.185, 13.112, 8.617], [2.443, 4.332, 8.608], [1.928, 8.774, 8.604], [0.15, 4.259, 9.967], [4.22, 8.85, 9.968], [8.356, 9.559, 10.038], [4.756, 3.552, 10.039], [8.586, 12.515, 10.084], [4.524, 0.595, 10.085], [7.614, 2.366, 11.533], [5.495, 10.745, 11.533], [8.588, 6.256, 11.701], [4.523, 6.854, 11.702], [2.012, 11.106, 11.764], [2.358, 2.004, 11.763], [8.114, 10.914, 12.289], [4.996, 2.196, 12.29], [3.323, 4.502, 12.335], [1.046, 8.608, 12.335], [6.555, 0.0, 12.491], [6.739, 8.271, 12.686], [6.373, 4.841, 12.694], [0.61, 0.342, 12.787], [3.759, 12.769, 12.788], [3.768, 9.331, 13.166], [0.602, 3.778, 13.166], [8.177, 9.365, 14.405], [4.93, 3.745, 14.407], [7.34, 2.228, 14.456], [5.77, 10.88, 14.456], [8.678, 6.608, 14.484], [4.43, 6.502, 14.485], [1.56, 10.902, 14.525], [2.808, 2.208, 14.525], [2.101, 8.06, 14.539], [2.269, 5.048, 14.539], [7.954, 12.345, 14.498], [5.155, 0.766, 14.499], [6.532, 8.259, 16.033], [0.718, 3.874, 16.147], [3.641, 12.596, 16.078], [6.574, 4.851, 16.035], [0.728, 0.513, 16.079], [3.651, 9.237, 16.146], [3.643, 4.364, 16.624], [6.555, 0.0, 16.566], [0.726, 8.746, 16.62], [2.182, 6.553, 16.674], [5.098, 2.208, 16.648], [8.012, 10.902, 16.646], [4.729, 6.762, 16.998], [7.627, 2.388, 16.997], [1.8, 11.153, 17.028], [8.374, 6.352, 16.997], [2.57, 1.955, 17.027], [5.484, 10.722, 16.998], [7.617, 8.943, 18.401], [1.806, 4.581, 18.442], [4.719, 0.206, 18.4], [5.491, 4.165, 18.407], [8.392, 12.902, 18.401], [2.562, 8.527, 18.436], [5.097, 8.742, 18.759], [8.01, 4.368, 18.754], [2.185, -0.001, 18.779], [6.551, 6.554, 18.84], [0.726, 2.183, 18.837], [3.644, 10.926, 18.838], [3.641, 6.062, 19.306], [6.55, 1.689, 19.295], [0.712, 10.42, 19.312], [0.723, 7.05, 19.305], [3.657, 2.687, 19.311], [6.562, 11.42, 19.297], [7.948, 5.848, 20.943], [2.126, 1.486, 20.95], [5.039, 10.224, 20.946], [5.155, 7.258, 20.948], [8.073, 2.887, 20.94], [2.243, 11.626, 20.951], [7.363, 8.687, 20.938], [1.545, 4.319, 20.963], [4.456, 13.054, 20.938], [5.736, 4.42, 20.95], [8.655, 0.055, 20.939], [2.83, 8.794, 20.95], [0.722, 10.431, 22.596], [3.631, 6.068, 22.6], [6.543, 1.694, 22.576], [0.737, 7.048, 22.575], [3.649, 2.67, 22.605], [6.56, 11.425, 22.59], [6.552, 6.553, 23.044], [0.731, 2.188, 23.048], [3.64, 10.926, 23.054], [5.088, 8.736, 23.136], [8.009, 4.367, 23.123], [2.192, 0.005, 23.141], [7.622, 8.946, 23.472], [1.818, 4.562, 23.498], [4.732, 0.195, 23.469], [2.552, 8.541, 23.47], [5.463, 4.18, 23.496], [8.393, 12.916, 23.477], [1.812, 11.133, 24.896], [4.734, 6.745, 24.896], [7.636, 2.377, 24.865], [8.385, 6.353, 24.863], [2.548, 1.992, 24.904], [5.474, 10.72, 24.887], [8.012, 10.929, 25.221], [2.184, 6.564, 25.217], [5.099, 2.176, 25.218], [0.714, 8.75, 25.285], [3.644, 4.368, 25.405], [6.563, -0.009, 25.305], [6.541, 8.26, 25.812], [0.712, 3.852, 25.773], [3.632, 12.626, 25.788], [3.653, 9.228, 25.782], [6.567, 4.874, 25.783], [0.741, 0.484, 25.818]]}}, {"contact_face": "(11-21)", "contact_strains_percent": [-2.3, -4.2], "area_angstrom2": 76.4, "formula": "Al33Sb36Si24Ti49", "electron_barrier_eV": 0.85, "hole_barrier_eV": 0.72, "interface_energy_J_per_m2": 1.04, "rough_electron_barriers_at_the_semiconductors_upper_and_lower_faces_from_the_field_in_its_middle_eV": [0.58, 1.12], "k_mesh": [4, 4, 1], "largest_force_eV_per_angstrom": 0.085, "relaxation_settled": true, "thickest_mixed_layer_angstrom": 1.2, "contact_atoms": 73, "contact_atoms_over_3.6_angstrom_from_the_semiconductors": 46, "structure_from_the_learned_potential": {"lattice_angstrom": [[8.74, 0.0, 0.0], [0.0, 8.74, 0.0], [1.1, 1.187, 40.082]], "species": ["Ti", "Si", "Si", "Si", "Ti", "Ti", "Si", "Si", "Si", "Ti", "Ti", "Ti", "Ti", "Ti", "Ti", "Ti", "Ti", "Sb", "Sb", "Sb", "Al", "Sb", "Al", "Al", "Ti", "Al", "Sb", "Sb", "Sb", "Sb", "Al", "Al", "Al", "Al", "Sb", "Sb", "Sb", "Sb", "Al", "Al", "Al", "Al", "Sb", "Sb", "Sb", "Sb", "Al", "Al", "Al", "Al", "Sb", "Sb", "Sb", "Sb", "Al", "Al", "Al", "Al", "Sb", "Sb", "Sb", "Sb", "Al", "Al", "Al", "Al", "Sb", "Sb", "Sb", "Sb", "Al", "Al", "Al", "Al", "Sb", "Sb", "Sb", "Sb", "Al", "Al", "Al", "Al", "Sb", "Al", "Sb", "Sb", "Sb", "Ti", "Ti", "Ti", "Ti", "Ti", "Ti", "Ti", "Ti", "Si", "Si", "Si", "Ti", "Ti", "Si", "Si", "Si", "Ti", "Ti", "Ti", "Ti", "Ti", "Ti", "Ti", "Ti", "Si", "Si", "Si", "Ti", "Ti", "Si", "Si", "Si", "Ti", "Ti", "Ti", "Ti", "Ti", "Ti", "Ti", "Ti", "Si", "Si", "Si", "Ti", "Ti", "Si", "Si", "Si", "Ti", "Ti", "Ti", "Ti", "Ti", "Ti", "Ti"], "cartesian_positions_angstrom": [[4.766, 6.585, -17.031], [3.222, 8.518, -16.635], [6.647, 4.973, -16.6], [2.929, 4.769, -16.253], [3.341, 2.266, -16.084], [0.393, 5.19, -16.081], [0.785, 2.651, -16.008], [0.486, 7.706, -15.719], [5.879, 2.405, -15.699], [7.699, 0.827, -15.17], [6.802, 6.732, -14.843], [2.71, 6.728, -14.744], [4.888, 0.057, -14.702], [4.849, 4.543, -14.621], [1.903, 0.751, -14.62], [7.681, 3.726, -14.442], [1.9, 3.851, -13.982], [0.269, 5.943, -13.241], [3.89, 2.176, -13.153], [0.176, 1.786, -12.711], [6.809, 8.338, -12.702], [4.51, 6.676, -12.657], [2.038, 7.977, -12.385], [6.523, 5.022, -12.384], [6.37, 2.282, -12.174], [2.198, 2.38, -11.0], [2.196, 4.808, -10.115], [6.526, 0.349, -10.11], [6.564, 3.991, -9.954], [2.177, -0.001, -9.87], [4.31, 4.33, -8.539], [0.072, 4.385, -8.538], [8.638, 0.044, -8.486], [4.441, 8.663, -8.486], [4.395, 6.492, -6.95], [4.364, 2.148, -6.967], [-0.03, 6.569, -6.972], [0.013, 2.222, -6.941], [6.555, 2.185, -5.408], [6.555, 6.555, -5.408], [2.185, 2.185, -5.408], [2.185, 6.555, -5.408], [6.555, 4.37, -3.863], [6.555, 0.0, -3.863], [2.185, 4.37, -3.863], [2.185, 0.0, -3.863], [0.0, 0.0, -2.318], [0.0, 4.37, -2.318], [4.37, 0.0, -2.318], [4.37, 4.37, -2.318], [0.0, 2.185, -0.772], [0.0, 6.555, -0.772], [4.37, 2.185, -0.772], [4.37, 6.555, -0.772], [2.185, 6.555, 0.772], [2.185, 2.185, 0.772], [6.555, 6.555, 0.772], [6.555, 2.185, 0.772], [2.185, 0.0, 2.318], [2.185, 4.37, 2.318], [6.555, 0.0, 2.318], [6.555, 4.37, 2.318], [4.37, 4.37, 3.863], [4.37, 0.0, 3.863], [0.0, 4.37, 3.863], [0.0, 0.0, 3.863], [4.37, 6.555, 5.408], [4.37, 2.185, 5.408], [0.0, 6.555, 5.408], [0.0, 2.185, 5.408], [6.586, 2.166, 6.972], [6.546, 6.601, 6.939], [2.171, 2.218, 6.923], [2.178, 6.527, 6.941], [2.046, 0.014, 8.396], [6.59, 4.399, 8.445], [2.174, 4.364, 8.528], [6.727, 8.726, 8.542], [4.338, 0.209, 9.699], [4.43, 4.375, 9.953], [8.704, 4.344, 10.056], [1.577, 0.112, 11.001], [4.571, 6.719, 11.236], [6.868, 8.319, 11.268], [8.435, 1.996, 11.264], [4.256, 2.289, 11.679], [0.544, 6.328, 11.793], [2.716, 4.61, 12.516], [5.703, 4.636, 12.96], [2.739, 7.642, 13.091], [1.871, 1.7, 13.247], [8.547, 3.861, 13.271], [6.49, 1.639, 13.349], [8.462, 8.438, 13.424], [5.641, 7.567, 13.799], [7.466, 5.986, 14.273], [4.075, 0.669, 14.293], [3.842, 5.741, 14.543], [4.244, 3.199, 14.574], [1.269, 6.151, 14.628], [1.737, 3.643, 14.802], [6.718, 3.402, 15.135], [1.47, 8.632, 15.202], [8.622, 1.809, 15.58], [5.732, 1.006, 16.191], [7.817, 7.628, 16.202], [2.832, 1.802, 16.243], [8.617, 4.749, 16.24], [5.696, 5.527, 16.282], [3.623, 7.609, 16.274], [2.844, 4.758, 16.907], [4.721, 3.18, 17.267], [1.264, 6.638, 17.285], [1.007, 2.924, 17.672], [1.383, 0.391, 17.8], [7.21, 3.297, 17.779], [7.593, 0.766, 17.902], [3.883, 0.506, 18.237], [7.327, 5.793, 18.247], [5.755, 7.669, 18.632], [2.857, 6.897, 19.293], [4.976, 4.775, 19.287], [8.727, 7.668, 19.322], [5.75, 1.908, 19.312], [2.886, 2.679, 19.341], [0.762, 4.797, 19.346], [8.73, 1.906, 20.013], [1.861, 0.33, 20.396], [7.151, 3.777, 20.388], [6.89, 0.074, 20.73], [7.266, 6.275, 20.854], [4.362, 0.446, 20.846], [4.731, 6.653, 20.964], [1.026, 6.392, 21.349], [4.481, 2.933, 21.351], [2.901, 4.815, 21.728], [0.023, 4.037, 22.369], [2.123, 1.957, 22.374], [5.855, 4.82, 22.392], [2.91, 7.799, 22.407], [0.013, 8.555, 22.414], [6.674, 1.932, 22.464]]}, "structure_relaxed_in_r2scan": {"lattice_angstrom": [[8.74, 0.0, 0.0], [0.0, 8.74, 0.0], [1.144, 1.189, 40.09]], "species": ["Ti", "Si", "Si", "Si", "Ti", "Ti", "Si", "Si", "Si", "Ti", "Ti", "Ti", "Ti", "Ti", "Ti", "Ti", "Ti", "Sb", "Sb", "Sb", "Al", "Sb", "Al", "Al", "Ti", "Al", "Sb", "Sb", "Sb", "Sb", "Al", "Al", "Al", "Al", "Sb", "Sb", "Sb", "Sb", "Al", "Al", "Al", "Al", "Sb", "Sb", "Sb", "Sb", "Al", "Al", "Al", "Al", "Sb", "Sb", "Sb", "Sb", "Al", "Al", "Al", "Al", "Sb", "Sb", "Sb", "Sb", "Al", "Al", "Al", "Al", "Sb", "Sb", "Sb", "Sb", "Al", "Al", "Al", "Al", "Sb", "Sb", "Sb", "Sb", "Al", "Al", "Al", "Al", "Sb", "Al", "Sb", "Sb", "Sb", "Ti", "Ti", "Ti", "Ti", "Ti", "Ti", "Ti", "Ti", "Si", "Si", "Si", "Ti", "Ti", "Si", "Si", "Si", "Ti", "Ti", "Ti", "Ti", "Ti", "Ti", "Ti", "Ti", "Si", "Si", "Si", "Ti", "Ti", "Si", "Si", "Si", "Ti", "Ti", "Ti", "Ti", "Ti", "Ti", "Ti", "Ti", "Si", "Si", "Si", "Ti", "Ti", "Si", "Si", "Si", "Ti", "Ti", "Ti", "Ti", "Ti", "Ti", "Ti"], "cartesian_positions_angstrom": [[4.738, 6.589, -17.032], [3.225, 8.552, -16.646], [6.643, 4.997, -16.615], [2.902, 4.783, -16.273], [3.336, 2.288, -16.075], [0.38, 5.217, -16.078], [0.781, 2.68, -16.036], [0.45, 7.726, -15.728], [5.879, 2.425, -15.736], [7.704, 0.868, -15.166], [6.781, 6.751, -14.862], [2.716, 6.755, -14.77], [4.874, 0.065, -14.718], [4.836, 4.586, -14.662], [1.859, 0.777, -14.636], [7.662, 3.732, -14.46], [1.914, 3.885, -14.007], [0.256, 5.968, -13.246], [3.915, 2.211, -13.163], [0.158, 1.811, -12.701], [6.818, 8.327, -12.703], [4.519, 6.637, -12.647], [2.106, 8.044, -12.419], [6.535, 4.994, -12.394], [6.369, 2.245, -12.079], [2.206, 2.38, -11.008], [2.172, 4.813, -10.114], [6.566, 0.244, -10.106], [6.552, 4.107, -9.948], [2.202, -0.014, -9.88], [4.292, 4.339, -8.539], [0.069, 4.35, -8.532], [8.662, 0.01, -8.486], [4.47, 8.674, -8.488], [4.386, 6.502, -6.944], [4.368, 2.156, -6.962], [-0.022, 6.541, -6.964], [0.006, 2.192, -6.938], [6.555, 2.185, -5.408], [6.555, 6.555, -5.408], [2.185, 2.185, -5.408], [2.185, 6.555, -5.408], [6.555, 4.37, -3.863], [6.555, 0.0, -3.863], [2.185, 4.37, -3.863], [2.185, 0.0, -3.863], [0.0, 0.0, -2.318], [0.0, 4.37, -2.318], [4.37, 0.0, -2.318], [4.37, 4.37, -2.318], [0.0, 2.185, -0.772], [0.0, 6.555, -0.772], [4.37, 2.185, -0.772], [4.37, 6.555, -0.772], [2.185, 6.555, 0.772], [2.185, 2.185, 0.772], [6.555, 6.555, 0.772], [6.555, 2.185, 0.772], [2.185, 0.0, 2.318], [2.185, 4.37, 2.318], [6.555, 0.0, 2.318], [6.555, 4.37, 2.318], [4.37, 4.37, 3.863], [4.37, 0.0, 3.863], [0.0, 4.37, 3.863], [0.0, 0.0, 3.863], [4.37, 6.555, 5.408], [4.37, 2.185, 5.408], [0.0, 6.555, 5.408], [0.0, 2.185, 5.408], [6.585, 2.167, 6.974], [6.541, 6.59, 6.954], [2.172, 2.222, 6.933], [2.184, 6.528, 6.949], [2.019, 0.019, 8.413], [6.594, 4.388, 8.462], [2.169, 4.366, 8.527], [6.766, 8.726, 8.548], [4.359, 0.212, 9.65], [4.422, 4.37, 9.964], [8.719, 4.314, 10.075], [1.649, 0.12, 11.039], [4.512, 6.728, 11.229], [6.806, 8.316, 11.312], [8.416, 1.971, 11.267], [4.24, 2.259, 11.666], [0.542, 6.299, 11.809], [2.671, 4.556, 12.566], [5.708, 4.632, 12.994], [2.723, 7.615, 13.153], [1.854, 1.687, 13.281], [8.533, 3.818, 13.331], [6.476, 1.645, 13.368], [8.447, 8.436, 13.422], [5.594, 7.503, 13.808], [7.451, 5.982, 14.318], [4.081, 0.644, 14.319], [3.823, 5.718, 14.587], [4.236, 3.182, 14.579], [1.256, 6.133, 14.641], [1.737, 3.635, 14.842], [6.697, 3.387, 15.164], [1.44, 8.613, 15.222], [8.622, 1.814, 15.591], [5.732, 1.015, 16.22], [7.814, 7.639, 16.215], [2.832, 1.792, 16.246], [8.614, 4.739, 16.245], [5.686, 5.514, 16.308], [3.594, 7.601, 16.297], [2.831, 4.75, 16.933], [4.719, 3.185, 17.289], [1.258, 6.64, 17.3], [1.014, 2.928, 17.694], [1.386, 0.394, 17.81], [7.213, 3.301, 17.796], [7.596, 0.771, 17.911], [3.889, 0.508, 18.241], [7.333, 5.804, 18.246], [5.774, 7.69, 18.639], [2.862, 6.918, 19.298], [4.996, 4.781, 19.296], [8.736, 7.676, 19.332], [5.757, 1.916, 19.321], [2.895, 2.676, 19.354], [0.76, 4.814, 19.353], [8.727, 1.903, 20.009], [1.87, 0.345, 20.413], [7.164, 3.784, 20.404], [6.902, 0.085, 20.74], [7.28, 6.286, 20.851], [4.376, 0.461, 20.848], [4.743, 6.666, 20.96], [1.044, 6.408, 21.353], [4.496, 2.949, 21.356], [2.932, 4.846, 21.71], [0.059, 4.07, 22.354], [2.159, 1.976, 22.374], [5.879, 4.847, 22.402], [2.936, 7.828, 22.421], [0.028, 8.572, 22.412], [6.688, 1.949, 22.45]]}}], "notes_on_the_results": {"notes": ["the search could add or remove atoms at the chemical potentials given, as if from a reservoir, and the interface energy includes what that gained; had the two crystals been their only source, with pure elements left over, the same cells would give 1.87 J/m², or less if those elements reacted in turn"]}, "run_times": ["structure search with the learned potential PET-MAD, 2 runs (142 to 234 atoms): 771 to 1,452 s each on 16 vCPUs (AMD EPYC).", "r²SCAN relaxation in our DFT code (234 atoms): 259 s on 60 vCPUs (AMD EPYC).", "r²SCAN single point in our DFT code (234 atoms): 562 s on 60 vCPUs (AMD EPYC).", "r²SCAN relaxation in our DFT code (142 atoms): 152 s on 16 vCPUs (AMD EPYC).", "r²SCAN single point in our DFT code (142 atoms): 163 s on 16 vCPUs (AMD EPYC)."]}